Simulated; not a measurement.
{"formula": "LiVCl3", "space_group": "C2/m", "property": "altermagnetism and spin splitting", "method": {"name": "r²SCAN+U (U = 1 eV on V)", "program": "dft", "known_error": "Its classing of a given order agreed with a second analysis for all 137 antiferromagnets in our tests, so it is as sure as the calculated order and structure."}, "notes": ["These values belong to the calculated collinear order, which may well not be the real one, and another order would have others.", "The remaining notes are on the crystal's structure and ground state.", "In our tests on five chlorides and bromides, the gap in r²SCAN with a U was up to 1.5 eV too narrow.", "r²SCAN+U can choose the wrong magnetic order, or give one to a crystal that really has none."], "structure": {"cell": {"a": 6.422, "b": 11.018, "c": 6.511, "beta": 112.88}, "sites": [["Li", "4i", 0.1458, 0, 0.3456], ["V", "4g", 0, 0.3312, 0], ["Cl", "4i", 0.2579, 0, 0.7552], ["Cl", "8j", 0.2305, 0.3238, 0.7675]], "relaxed_in": "r²SCAN+U (U = 1 eV on V)", "starting_structure": "a calculated one from the Alexandria database"}, "values": {"is_altermagnet": false, "largest_spin_moment_within_a_sphere_μB": 2.49}, "ground_state": {"method": "r²SCAN+U", "program": "dft", "energy_above_hull_meV_per_atom": 23, "magnetic_order": "antiferromagnetic"}, "notes_on_the_results": {"notes": ["In the calculated order, spins are opposed in all of the V–V pairs at 3.68 Å and in all at 3.72 Å. The real crystal's pattern can be another.", "It isn't an altermagnet, since an inversion takes one spin's atoms to the other's, which makes the two spins' bands the same at every k-point. None of the orders that were searched is one."]}}